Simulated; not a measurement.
{"reaction": "AlMe2(OiPr) + H2O → AlMe2(OH) + iPrOH", "what": "Exchange of OiPr in isopropoxodimethylaluminium (DMAI) with H2O, in the gas", "ligands": {"Me": "methyl", "OiPr": "isopropoxo", "OH": "hydroxo"}, "about": "Each species is calculated as one uncharged molecule in vacuum, in its lowest form found, whatever its form in a real solid, liquid or vapour. Molecules are chosen to fill series, and some have never been made.", "series": ["Exchange of OiPr in MMe2(OiPr) with H2O, in the gas", "Exchange of X in AlMe2X with H2O, in the gas", "Exchange of OiPr in AlMe2(OiPr) with a co-reactant, in the gas"], "method": {"program": "The DFT code, in Gaussian basis sets, with all electrons and scalar relativity (X2C).", "structures": "Shapes, conformers and spins were searched with the learned potential OrbMol-v2. The lowest few of each spin were then relaxed in PBE0-D3(BJ), which also gave the harmonic vibrations. That used x2c-TZVPPall on C and H, and the energies' basis on other atoms.", "energies": "Single points on those structures, each with a search for lower electronic states, in x2c-TZVPPall (quadruple zeta from K on) with added diffuse functions, and with no counterpoise correction. Open shells are unrestricted, and so is a singlet where that lowers it. Each species has the spin that is lowest in ωB97M-V, which is the main method. ωB97M(2) is a double hybrid.", "CCSD(T)": "On restricted Hartree–Fock orbitals, in x2c-TZVPPall, plus MP2's change on going to x2c-QZVPPall with added diffuse functions. Hf to Hg instead have cc-pwCVTZ-PP and cc-pwCVQZ-PP, with core potentials. The valence is correlated, with any shells just under it, and the rest is frozen. It isn't extrapolated to a complete basis.", "thermal_terms": "An ideal gas at 1 bar, of rigid rotors with PBE0-D3(BJ)'s unscaled harmonic vibrations. The entropy of modes under about 100 cm⁻¹ is damped by Grimme's formula. Only one conformer counts, so entropies and free energies of floppy molecules are rough. All the methods share these terms, and the spin–orbit shift.", "charges_and_bond_orders": "Intrinsic charges and spin populations come from the DFT code's own form of intrinsic atomic orbitals, and bond orders are Wiberg–Mayer indices in similar orbitals.", "spin_orbit_coupling": "Only degenerate radicals' first-order lowering is counted, from their PBE0 orbitals, or for a free atom from the DFT code's built-in PBE atom."}, "check_against_measurements": "This reaction counts as unchecked, as the check had too few cases like it. On 30 measured exchange enthalpies (nearly all the mean, per ligand, of replacing all of a centre's halides, methyls or hydrides with HF or water), ωB97M-V is off by a mean of 5 kJ/mol (11%), and passes the marks that were set beforehand.", "check_of_the_search": "Of 139 random reactions that were searched again, with 2.5 times the effort and other random starts, 0 of 263 species and 2 of 32 saddles came out over 4 kJ/mol lower. The largest fall in a barrier was 41 kJ/mol (13%). The reaction enthalpies moved by a mean of 0.1 kJ/mol (0.04%). That leaves out 1 whose repeat hadn't ended.", "products_less_reactants": {"enthalpy_at_298_K_kJ_per_mol": {"ωB97M-V": 0.9, "PBE0-D3(BJ)": 1.2, "r²SCAN-D4": 0.4, "ωB97M(2)": 1.3, "CCSD(T)": 2.4}, "agreement": "The 5 values leave its sign open, as at least one is within 4 kJ/mol of zero. They span 2 kJ/mol.", "its_parts_kJ_per_mol": {"ωB97M-V electronic energy": 0.1, "spin–orbit shift": 0.0, "PBE0-D3(BJ) zero-point energy": 4.9, "heating to 298 K": -4.1}, "PBE0-D3(BJ)_entropy_at_298_K_J_per_mol_K": 27, "ωB97M-V_Gibbs_energy_at_1_bar_kJ_per_mol": {"298 K": -7, "500 K": -15, "700 K": -24}, "D3(BJ)_dispersion's_part_of_PBE0's_value_kJ_per_mol": 4.8}, "barrier": {"path": "One step, in the reactant's spin, in which one molecule of the co-reactant binds to the centre, and passes a hydrogen to the leaving ligand's donor atom. No other mechanism was searched, and one may be faster. Any complex of the two reactants isn't calculated here. Where a Lewis acid meets a base such as NH3 or H2O, the barrier from their complex can be higher by 100 kJ/mol or more.", "search": "It's the lowest found in 24 tries with the learned potential OrbMol-v2, refined in PBE0-D3(BJ). Only the potential's own saddle, which lies close by, was followed downhill to both sides.", "check_against_measurements": "This kind of step is unchecked, as the check had no such case. A check on 9 measured activation energies (of β-hydride elimination from alkyls of B, Al and Ga, and of the decay of SiH4, Si2H6 and GeH4) missed its marks, as only 5 gave a saddle in PBE0. With ωB97M-V added for such saddles, 9 of the same cases give one, and ωB97M-V is off by a mean of 10 kJ/mol (6.3%), and most on Si2H6, whose saddle lies under its products. Its changes between like molecules are 83% off, and too few are clear for a verdict.", "notes": ["The saddle lies below the separate reactants, which first bind to each other.", "In enthalpy the saddle lies below the separate products, so parting those takes more than this barrier."], "from_the_separate_reactants_to_the_saddle_without_tunnelling": {"enthalpy_at_298_K_kJ_per_mol": {"ωB97M-V": -56.5, "PBE0-D3(BJ)": -63.5, "r²SCAN-D4": -69.4, "ωB97M(2)": -53.8, "CCSD(T)": -55.2}, "agreement": "The 5 values agree on its sign. They span 16 kJ/mol, or 28% of ωB97M-V's.", "its_parts_kJ_per_mol": {"ωB97M-V electronic energy": -51.6, "spin–orbit shift": 0.0, "PBE0-D3(BJ) zero-point energy": 1.9, "heating to 298 K": -6.8}, "PBE0-D3(BJ)_entropy_at_298_K_J_per_mol_K": -166, "ωB97M-V_Gibbs_energy_at_1_bar_kJ_per_mol": {"298 K": -7, "500 K": 26, "700 K": 58}, "D3(BJ)_dispersion's_part_of_PBE0's_value_kJ_per_mol": -9.1}, "saddle_in_PBE0-D3(BJ)": {"imaginary_wavenumber_cm⁻¹": 945, "breaking": [{"bond": "O–H", "length_Å": 1.19, "order": 0.43}, {"bond": "Al–O", "length_Å": 1.861, "order": 0.47}], "forming": [{"bond": "O–H", "length_Å": 1.248, "order": 0.38}, {"bond": "Al–O", "length_Å": 1.897, "order": 0.44}], "moving_hydrogen's_intrinsic_charge_e": 0.39, "centre's_intrinsic_charge_e": 1.25, "atoms_Å": "Al 0.000 0.000 0.000; C -1.683 -0.074 -0.991; H -2.532 0.248 -0.380; H -1.908 -1.079 -1.360; H -1.657 0.587 -1.862; C 0.718 1.653 0.756; H 0.023 2.088 1.482; H 0.883 2.417 -0.010; H 1.668 1.501 1.274; C 2.793 0.110 -2.163; C 2.693 -0.807 -0.964; C 3.439 -2.108 -1.171; O 1.324 -1.094 -0.714; H 3.835 0.355 -2.376; H 2.257 1.044 -1.982; H 2.362 -0.372 -3.042; H 3.112 -0.292 -0.089; H 3.348 -2.752 -0.294; H 3.032 -2.641 -2.033; H 4.500 -1.921 -1.347; O 0.160 -1.453 1.209; H 0.945 -1.649 0.336; H -0.527 -2.116 1.276"}}, "rates": {"method": "Transition-state theory for this one path, with no tunnelling or recrossing, for a free precursor molecule in 100 Pa of the co-reactant. It's capped where the step or its reverse would outrun the collisions of hard spheres 5 Å across. Where the two bind by over about 90 kJ/mol, most of the precursor can be held as their complex, and reacts more slowly than this. It's the forward rate alone, in the high-pressure limit, so a small molecule at a reactor's pressure can be far slower, and a surface far faster. The rates aren't checked against measurements, and an error of 10 kJ/mol changes one 8-fold at 300 °C. The methods share their entropies, whose error can be tenfold too, and isn't in the spread.", "200 °C": "In every method it's at the cap that the reactants' meeting sets, 10^7.0 per s, so the energies don't limit it.", "300 °C": {"log10_of_the_rate_per_s": {"ωB97M-V": 6.7, "PBE0-D3(BJ)": 6.9, "r²SCAN-D4": 6.9, "ωB97M(2)": 6.4, "CCSD(T)": 6.5}, "spread_across_methods_in_powers_of_ten": 0.5, "at the cap that the reactants' meeting sets": ["PBE0-D3(BJ)", "r²SCAN-D4"], "in_ωB97M-V": {"set_by": "the saddle", "ΔH_kJ_per_mol": -56, "log10_of_the_prefactor_of_exp(−ΔH/RT)_per_s": 1.5}}, "400 °C": {"log10_of_the_rate_per_s": {"ωB97M-V": 6.0, "PBE0-D3(BJ)": 6.5, "r²SCAN-D4": 6.9, "ωB97M(2)": 5.8, "CCSD(T)": 5.9}, "spread_across_methods_in_powers_of_ten": 1.1, "at the cap that the reactants' meeting sets": ["r²SCAN-D4"], "in_ωB97M-V": {"set_by": "the saddle", "ΔH_kJ_per_mol": -56, "log10_of_the_prefactor_of_exp(−ΔH/RT)_per_s": 1.7}}}, "species": [{"species": "AlMe2(OiPr)", "name": "isopropoxodimethylaluminium (DMAI)", "formula": "C5H13AlO", "spin": "singlet", "starts_relaxed": {"by the learned potential": 32, "by DFT, until clearly higher": 3}, "in_PBE0-D3(BJ)": {"bonds_to_the_centre": [{"ligand": "Me", "count": 2, "distances_Å": {"Al–C": 1.944}, "bond_order": 0.83, "relaxed_force_constant_N_per_m": 237, "ligand's_intrinsic_charge_e": -0.38}, {"ligand": "OiPr", "count": 1, "distances_Å": {"Al–O": 1.697}, "bond_order": 0.82, "relaxed_force_constant_N_per_m": 389, "ligand's_intrinsic_charge_e": -0.49}], "angles_degrees": {"C–Al–C": [125], "C–Al–O": [116, 118]}, "centre's_charge_e": {"intrinsic": 1.26, "Bader": 2.36}, "dipole_moment_D": 0.89, "highest_filled_level_eV": -7.51, "orbital_gap_eV": 7.06, "zero_point_energy_kJ_per_mol": 444.2, "entropy_at_298_K_J_per_mol_K": 440, "strongest_harmonic_infrared_bands_[cm⁻¹,km/mol]": [[720, 120], [765, 130], [1066, 127], [1202, 150], [3127, 124]], "atoms_Å": "Al 0.000 0.000 0.000; C -1.861 -0.371 -0.423; H -2.332 -0.948 0.379; H -1.961 -0.948 -1.344; H -2.444 0.548 -0.528; C 0.615 1.293 1.327; H -0.212 1.831 1.797; H 1.281 2.037 0.880; H 1.185 0.806 2.124; C 3.123 -0.512 -2.158; C 2.566 -0.912 -0.805; C 3.035 -2.294 -0.392; O 1.161 -0.894 -0.857; H 4.215 -0.514 -2.149; H 2.783 0.488 -2.433; H 2.779 -1.211 -2.923; H 2.924 -0.188 -0.057; H 2.632 -2.560 0.587; H 2.689 -3.036 -1.115; H 4.125 -2.339 -0.340"}}, {"species": "H2O", "name": "water", "formula": "H2O", "smiles": "O", "spin": "singlet"}, {"species": "AlMe2(OH)", "name": "hydroxodimethylaluminium", "formula": "C2H7AlO", "spin": "singlet", "starts_relaxed": {"by the learned potential": 24, "by DFT, until clearly higher": 1}, "in_PBE0-D3(BJ)": {"bonds_to_the_centre": [{"ligand": "Me", "count": 2, "distances_Å": {"Al–C": 1.945}, "bond_order": 0.82, "relaxed_force_constant_N_per_m": 237, "ligand's_intrinsic_charge_e": -0.39}, {"ligand": "OH", "count": 1, "distances_Å": {"Al–O": 1.705}, "bond_order": 0.83, "relaxed_force_constant_N_per_m": 384, "ligand's_intrinsic_charge_e": -0.51}], "angles_degrees": {"C–Al–C": [125], "C–Al–O": [115, 120]}, "centre's_charge_e": {"intrinsic": 1.29, "Bader": 2.36}, "dipole_moment_D": 1.3, "highest_filled_level_eV": -7.65, "orbital_gap_eV": 7.13, "zero_point_energy_kJ_per_mol": 221.9, "entropy_at_298_K_J_per_mol_K": 351, "strongest_harmonic_infrared_bands_[cm⁻¹,km/mol]": [[384, 100], [595, 86], [690, 71], [736, 205], [862, 154]], "atoms_Å": "Al 0.000 0.000 0.000; C 0.420 -0.835 -1.705; H -0.426 -1.391 -2.116; H 1.241 -1.550 -1.586; H 0.743 -0.100 -2.446; C -1.256 -0.716 1.313; H -1.785 0.070 1.856; H -2.001 -1.369 0.853; H -0.727 -1.316 2.061; O 0.852 1.438 0.336; H 0.747 1.933 1.144"}}, {"species": "iPrOH", "name": "isopropanol", "formula": "C3H8O", "smiles": "CC(C)O", "spin": "singlet"}], "run_times": ["search over shapes, conformers and spins, with the learned potential OrbMol-v2, 4 runs (3 to 20 atoms): 13 to 75 s each on 4 vCPUs (AMD EPYC).", "PBE0-D3(BJ) relaxations and vibrations, in the DFT code (20 atoms): 104 s on 8 vCPUs (AMD EPYC).", "single points in four functionals, with PBE0's charges and bond orders, in the DFT code, 2 runs (20 to 23 atoms): 52 to 70 s each on 8 vCPUs (AMD EPYC).", "PBE0-D3(BJ) relaxations and vibrations, in the DFT code, 3 runs (3 to 12 atoms): 7 to 28 s each on 4 vCPUs (AMD EPYC).", "single points in four functionals, with PBE0's charges and bond orders, in the DFT code, 3 runs (3 to 12 atoms): 13 to 46 s each on 4 vCPUs (AMD EPYC).", "CCSD(T) in a triple-zeta basis, and MP2 in a quadruple-zeta one, in the DFT code (20 atoms): 136 s on 16 vCPUs (AMD EPYC).", "CCSD(T) in a triple-zeta basis, and MP2 in a quadruple-zeta one, in the DFT code (3 atoms): 3 s on 4 vCPUs (AMD EPYC).", "CCSD(T) in a triple-zeta basis, and MP2 in a quadruple-zeta one, in the DFT code, 2 runs (11 to 12 atoms): 14 to 17 s each on 8 vCPUs (AMD EPYC).", "search for the saddle point, with the learned potential OrbMol-v2 (23 atoms): 565 s on 4 vCPUs (AMD EPYC).", "PBE0-D3(BJ) saddle search and vibrations, in the DFT code (23 atoms): 78 s on 8 vCPUs (AMD EPYC).", "CCSD(T) in a triple-zeta basis, and MP2 in a quadruple-zeta one, in the DFT code (23 atoms): 172 s on 32 vCPUs (AMD EPYC)."]}